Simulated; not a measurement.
{"subject": "Diffusion of F in place of N, with one N vacancy, along the Σ7 (21-30) twin boundary of TaN (WC type)", "series": ["Vacancies, alone or with a guest, diffusing along the Σ7 (21-30) twin boundary of TaN (WC type), in which the moving element changes", "Diffusion of F in place of N, with one N vacancy, along grain boundaries of TaN (WC type), in which the boundary changes"], "method": "Plane-wave PAW r²SCAN, at a cutoff of 570 eV, with no spin–orbit coupling, zero-point energy, tunnelling or entropy. The periodic cell has 208 sites and one defect, 9.7 Å from its images. Its size is fixed, as are the atoms at its second boundary, 13.0 Å away. The perfect crystal's cell has 128 sites, and meshes that are about as dense. The perfect crystal's lowest form was also relaxed in r²SCAN in a cell of 432 sites. That changes its lowest energy by -0.13 eV in r²SCAN, and the segregation energies count from there. PBEsol and RPBE take r²SCAN's change. The perfect crystal's barriers are still the smaller cell's. A learned potential proposed the defect's forms and the hops between them, some of several atoms at once, within about 4.5 Å of the boundary. An optimiser of ours then relaxed on r²SCAN's forces the forms that might be lowest, and the forms and saddles of the lowest routes, aiming at 0.03 eV/Å, on 4 k-points and with a Gaussian smearing of 0.25 eV. Those runs had no spin. It passed by those of the host's hops that the potential, corrected by the case's DFT results, put about 0.3 eV or more under their route's top. For some lesser hop it found only a path that stays under the route's top, and no saddle. Hops in which atoms pass from site to site in a ring round the cell were left out. Each relaxed hop was traced from end to end, in steps that move no atom by more than about 1 Å, so a short one may have no points but its ends and its top. No frequencies were calculated. Each energy is a single point on 23 k-points, with a search for lower electronic states, extrapolated from a smearing of 0.15 eV. There the program solves a few k-points and interpolates to the rest, and the search's trials take a coarser mesh. The other methods are such single points on r²SCAN's deciding structures, on 23 k-points, scaled to their own volume of TaN: PBEsol (510 eV, lengths × 0.9954) and RPBE (510 eV, lengths × 1.0098). Lengths, charges and moments are r²SCAN's. A route is a chain of hops that carries F on without end, at least partly along the named direction, and its migration barrier is its highest point over that defect's lowest form. A guest and its vacancy or extra atom travel together, within about half the cell's width, so routes on which they part are left out. Of the host's atoms only N was sent from site to site, so forms and routes with antisites weren't sought, though any that turned up count. They could raise or lower the barrier. Each migration barrier counts from the lowest state in its own cell, so where the boundary binds the mover it can have a higher one than the crystal and still carry more.", "known_errors": "In random cases without a gap, a second search, twice as hard and on another potential, changed the easiest direction's value by 0.03 eV on average (2% of the mean value), and by over 0.1 eV in 4 of 32, and the other direction's by 0.02 eV on average (1% of the mean value), and by over 0.1 eV in 3 of 32. In tests, mostly of metals' grain boundaries, a new search in a cell of about twice the area changed the easiest direction's value by 0.15 eV on average (8% of the mean value), and by over 0.1 eV in 7 of 12, and the other direction's by 0.13 eV on average (6% of the mean value), and by over 0.1 eV in 3 of 11. One ordered boundary or interface at 0 K isn't a real one, which is more disordered and has many routes. ", "lab_check": "Too few measurements could be compared to pass or fail our migration barriers in conducting compounds. The mean error of r²SCAN was 1.56 eV for 3 loosely measured activation energies of guests in films of TiN (205% of their size, with all of ours too high). Such measurements disagree widely, and a film may have open gaps between its grains.", "clean_boundary": {"method": "r²SCAN", "crystal": "WC type", "sigma": 7, "disorientation_deg": 38.21, "energy_J_m2": 2.008, "excess_volume_A": 0.55, "work_of_separation_J_m2": 4.87, "roomiest_hole_radius_A": 2.34, "roomiest_hole_radius_in_the_bulk_A": 1.84, "repeat_in_coincidence_cells": 1, "found_by": "A search of 1,916 trials on interatomic potentials, ranked by the learned PET-MAD, varied the grains' slide, the boundary's number of atoms and its repeat, at the crystal's composition. r²SCAN relaxed the lowest candidates, and this is the lowest of those that ended soundly, or the simplest that ties with it. Another form lies within 3% of its energy.", "parted_faces": "That work of separation is to the faces that its cut leaves. "}, "in_the_perfect_crystal": [{"defect": "F in place of N, with one N vacancy", "searched": {"PET-MAD": {"starts": 41, "forms": 13, "paths": 153}, "r²SCAN": {"forms": 9, "paths": 5}}, "forms": [{"form": "A", "F": {"neighbours_A": {"Ta": [2.22, 2.25, 2.26, 2.3, 2.35, 2.5]}, "next_atom_beyond_those_A": 2.81, "Voronoi_volume_A3": 11.6, "from_the_nearest_N_site_A": 0.12, "Bader_charge_e": -0.84}, "emptiest_N_site_before_it_was_emptied": {"neighbours_A": {"Ta": [2.23, 2.23, 2.23, 2.23, 2.23, 2.23]}, "next_atom_beyond_those_A": 2.88, "Voronoi_volume_A3": 10.8}, "nearest_atom_to_that_site_now_A": 2.07, "F_to_that_A": 4.19, "over_the_lowest_form_eV": {"r²SCAN": 0.0}}, {"form": "B", "F": {"neighbours_A": {"Ta": [2.29, 2.3, 2.3, 2.31, 2.31, 2.32], "N": [2.88, 2.9, 2.9, 2.9, 2.91, 2.91, 2.92, 2.92]}, "next_atom_beyond_those_A": 3.67, "Voronoi_volume_A3": 11.5, "from_the_nearest_N_site_A": 0.01, "Bader_charge_e": -0.83, "moment_muB": 0.0}, "emptiest_N_site_before_it_was_emptied": {"neighbours_A": {"Ta": [2.23, 2.23, 2.23, 2.23, 2.23, 2.23]}, "next_atom_beyond_those_A": 2.88, "Voronoi_volume_A3": 10.8}, "nearest_atom_to_that_site_now_A": 2.23, "F_to_that_A": 5.85, "over_the_lowest_form_eV": {"r²SCAN": 0.28}}, {"form": "C", "F": {"neighbours_A": {"Ta": [1.91, 1.92, 2.04], "N": [2.21, 2.21]}, "next_atom_beyond_those_A": 2.48, "Voronoi_volume_A3": 10.5, "from_the_nearest_N_site_A": 1.78, "Bader_charge_e": -0.8}, "emptiest_N_site_before_it_was_emptied": {"neighbours_A": {"Ta": [2.23, 2.23, 2.23, 2.23, 2.23, 2.23]}, "next_atom_beyond_those_A": 2.88, "Voronoi_volume_A3": 10.8}, "nearest_atom_to_that_site_now_A": 2.19, "F_to_that_A": 2.63, "over_the_lowest_form_eV": {"r²SCAN": 2.01}}], "main_hops": [{"hop": 1, "between_forms": ["C", "A"], "atoms_that_move_A": [["F", 2.68]], "F_at_the_top": {"neighbours_A": {"Ta": [1.98, 1.98]}, "next_atom_beyond_those_A": 2.24, "Voronoi_volume_A3": 11.0, "Bader_charge_e": -0.84}, "top_over_its_two_ends_eV": {"r²SCAN": [0.28, 2.29]}, "top_over_the_lowest_form_eV": {"r²SCAN": 2.29}}, {"hop": 2, "between_forms": ["A", "A"], "atoms_that_move_A": [["N", 2.97]], "N_at_the_top": {"neighbours_A": {"Ta": [1.97, 2.07, 2.14, 2.28, 2.31, 2.59], "N": [2.27]}, "next_atom_beyond_those_A": 3.02, "Voronoi_volume_A3": 10.8, "Bader_charge_e": -1.72}, "top_over_its_two_ends_eV": {"r²SCAN": [3.86, 3.86]}, "top_over_the_lowest_form_eV": {"r²SCAN": 3.86}}, {"hop": 3, "between_forms": ["B", "A"], "atoms_that_move_A": [["N", 2.94]], "N_at_the_top": {"neighbours_A": {"Ta": [2.02, 2.08, 2.18, 2.19, 2.25, 2.58], "N": [2.25]}, "next_atom_beyond_those_A": 3.08, "Voronoi_volume_A3": 10.8, "Bader_charge_e": -1.71}, "top_over_its_two_ends_eV": {"r²SCAN": [3.63, 3.91]}, "top_over_the_lowest_form_eV": {"r²SCAN": 3.91}}], "lowest_route_in_any_direction": {"hops_in_a_repeat": 7, "repeat_A": 2.94, "highest_hop": 3, "migration_barrier_eV": {"r²SCAN": 3.91, "PBEsol": 3.53, "RPBE": 3.42}}}], "at_the_boundary": [{"defect": "F in place of N, with one N vacancy", "searched": {"PET-MAD": {"starts": 149, "forms": 218, "paths": 1468}, "r²SCAN": {"forms": 73, "paths": 36, "further_tops_looked_at": 19}}, "forms": [{"form": "A", "F": {"height_A": 0.84, "neighbours_A": {"Ta": [2.19, 2.23, 2.23]}, "next_atom_beyond_those_A": 2.54, "Voronoi_volume_A3": 13.0, "from_the_nearest_N_site_A": 2.51, "Bader_charge_e": -0.84}, "emptiest_N_site_before_it_was_emptied": {"height_A": 0.99, "neighbours_A": {"Ta": [2.08, 2.08, 2.18, 2.18, 2.24]}, "next_atom_beyond_those_A": 2.6, "Voronoi_volume_A3": 10.3}, "nearest_atom_to_that_site_now_A": 2.09, "F_to_that_A": 3.1, "over_the_lowest_form_eV": {"r²SCAN": 0.0}}, {"form": "B", "F": {"height_A": 0.84, "neighbours_A": {"Ta": [2.19, 2.22, 2.24]}, "next_atom_beyond_those_A": 2.53, "Voronoi_volume_A3": 12.9, "from_the_nearest_N_site_A": 2.51, "Bader_charge_e": -0.84}, "emptiest_N_site_before_it_was_emptied": {"height_A": 0.99, "neighbours_A": {"Ta": [2.08, 2.08, 2.18, 2.18, 2.24]}, "next_atom_beyond_those_A": 2.6, "Voronoi_volume_A3": 10.3}, "nearest_atom_to_that_site_now_A": 2.08, "F_to_that_A": 4.24, "over_the_lowest_form_eV": {"r²SCAN": 0.1}}, {"form": "C", "F": {"height_A": 0.83, "neighbours_A": {"Ta": [2.2, 2.22, 2.22]}, "next_atom_beyond_those_A": 2.53, "Voronoi_volume_A3": 12.9, "from_the_nearest_N_site_A": 2.51, "Bader_charge_e": -0.84}, "emptiest_N_site_before_it_was_emptied": {"height_A": 0.99, "neighbours_A": {"Ta": [2.08, 2.08, 2.18, 2.18, 2.24]}, "next_atom_beyond_those_A": 2.6, "Voronoi_volume_A3": 10.3}, "nearest_atom_to_that_site_now_A": 2.09, "F_to_that_A": 3.1, "over_the_lowest_form_eV": {"r²SCAN": 0.44}}, {"form": "D", "F": {"height_A": 1.27, "neighbours_A": {"Ta": [2.21, 2.27, 2.3, 2.39, 2.77], "N": [2.56, 2.62, 2.67, 2.7]}, "next_atom_beyond_those_A": 2.83, "Voronoi_volume_A3": 12.8, "from_the_nearest_N_site_A": 2.54, "Bader_charge_e": -0.85}, "emptiest_N_site_before_it_was_emptied": {"height_A": 0.99, "neighbours_A": {"Ta": [2.08, 2.08, 2.18, 2.18, 2.24]}, "next_atom_beyond_those_A": 2.6, "Voronoi_volume_A3": 10.3}, "nearest_atom_to_that_site_now_A": 2.09, "F_to_that_A": 4.88, "over_the_lowest_form_eV": {"r²SCAN": 1.29}}, {"form": "E", "F": {"height_A": 0.58, "neighbours_A": {"Ta": [2.09, 2.11, 2.15, 2.32], "N": [2.52, 2.61]}, "next_atom_beyond_those_A": 2.89, "Voronoi_volume_A3": 12.9, "from_the_nearest_N_site_A": 2.13, "Bader_charge_e": -0.86}, "emptiest_N_site_before_it_was_emptied": {"height_A": 0.99, "neighbours_A": {"Ta": [2.08, 2.08, 2.18, 2.18, 2.24]}, "next_atom_beyond_those_A": 2.6, "Voronoi_volume_A3": 10.3}, "nearest_atom_to_that_site_now_A": 2.11, "F_to_that_A": 3.74, "host_atoms_well_off_their_sites": 1, "over_the_lowest_form_eV": {"r²SCAN": 3.01}}, {"form": "F", "F": {"height_A": 1.33, "neighbours_A": {"Ta": [2.18, 2.28, 2.3, 2.34, 2.8, 2.87], "N": [2.52, 2.6, 2.61, 2.69]}, "next_atom_beyond_those_A": 3.16, "Voronoi_volume_A3": 12.6, "from_the_nearest_N_site_A": 2.48, "Bader_charge_e": -0.84}, "emptiest_N_site_before_it_was_emptied": {"height_A": 0.99, "neighbours_A": {"Ta": [2.08, 2.08, 2.18, 2.18, 2.24]}, "next_atom_beyond_those_A": 2.6, "Voronoi_volume_A3": 10.3}, "nearest_atom_to_that_site_now_A": 2.08, "F_to_that_A": 3.94, "host_atoms_well_off_their_sites": 1, "over_the_lowest_form_eV": {"r²SCAN": 3.07}}, {"form": "G", "F": {"height_A": 1.34, "neighbours_A": {"Ta": [2.17, 2.25, 2.29, 2.35], "N": [2.51, 2.57, 2.68, 2.71]}, "next_atom_beyond_those_A": 2.88, "Voronoi_volume_A3": 12.7, "from_the_nearest_N_site_A": 2.47, "Bader_charge_e": -0.84}, "emptiest_N_site_before_it_was_emptied": {"height_A": 0.99, "neighbours_A": {"Ta": [2.08, 2.08, 2.18, 2.18, 2.24]}, "next_atom_beyond_those_A": 2.6, "Voronoi_volume_A3": 10.3}, "nearest_atom_to_that_site_now_A": 2.1, "F_to_that_A": 4.97, "host_atoms_well_off_their_sites": 1, "over_the_lowest_form_eV": {"r²SCAN": 3.24}}, {"form": "H", "F": {"height_A": 0.46, "neighbours_A": {"Ta": [2.11, 2.11, 2.14, 2.17]}, "next_atom_beyond_those_A": 2.6, "Voronoi_volume_A3": 13.5, "from_the_nearest_N_site_A": 2.06, "Bader_charge_e": -0.87}, "emptiest_N_site_before_it_was_emptied": {"height_A": 0.99, "neighbours_A": {"Ta": [2.08, 2.08, 2.18, 2.18, 2.24]}, "next_atom_beyond_those_A": 2.6, "Voronoi_volume_A3": 10.3}, "nearest_atom_to_that_site_now_A": 2.1, "F_to_that_A": 3.72, "host_atoms_well_off_their_sites": 1, "over_the_lowest_form_eV": {"r²SCAN": 3.52}}], "main_hops": [{"hop": 1, "between_forms": ["D", "E"], "atoms_that_move_A": [["N", 2.01], ["F", 1.55]], "F_at_the_top": {"height_A": 1.4, "neighbours_A": {"Ta": [2.18, 2.18, 2.26, 2.31], "N": [2.49, 2.53, 2.54, 2.67, 2.7]}, "next_atom_beyond_those_A": 2.98, "Voronoi_volume_A3": 11.8, "Bader_charge_e": -0.82}, "top_over_its_two_ends_eV": {"r²SCAN": [2.62, 0.9]}, "top_over_the_lowest_form_eV": {"r²SCAN": 3.91}}, {"hop": 2, "between_forms": ["C", "A"], "atoms_that_move_A": [["N", 2.49]], "N_at_the_top": {"height_A": 1.03, "neighbours_A": {"Ta": [1.91, 1.96]}, "next_atom_beyond_those_A": 2.35, "Voronoi_volume_A3": 11.7, "Bader_charge_e": -1.65}, "top_over_its_two_ends_eV": {"r²SCAN": [3.48, 3.92]}, "top_over_the_lowest_form_eV": {"r²SCAN": 3.92}}, {"hop": 3, "between_forms": ["F", "H"], "atoms_that_move_A": [["F", 1.79]], "F_at_the_top": {"height_A": 0.7, "neighbours_A": {"Ta": [2.09, 2.11, 2.27], "N": [2.44]}, "next_atom_beyond_those_A": 2.75, "Voronoi_volume_A3": 14.0, "Bader_charge_e": -0.87, "moment_muB": 0.03}, "top_over_its_two_ends_eV": {"r²SCAN": [1.36, 0.91]}, "top_over_the_lowest_form_eV": {"r²SCAN": 4.43}}, {"hop": 4, "between_forms": ["F", "G"], "atoms_that_move_A": [["N", 2.68]], "N_at_the_top": {"height_A": 0.14, "neighbours_A": {"Ta": [1.93, 2.11]}, "next_atom_beyond_those_A": 2.33, "Voronoi_volume_A3": 12.4, "Bader_charge_e": -1.54}, "top_over_its_two_ends_eV": {"r²SCAN": [3.05, 2.89]}, "top_over_the_lowest_form_eV": {"r²SCAN": 6.12}}], "lowest_route_along_[0001]": {"hops_in_a_repeat": 22, "repeat_A": {"[0001]": 5.77, "[4-510]": 0.0}, "highest_hop": 2, "migration_barrier_eV": {"r²SCAN": 3.92, "PBEsol": 3.79, "RPBE": 3.57}}, "lowest_route_along_[4-510]": {"highest_hop": 4, "migration_barrier_eV": {"r²SCAN": 6.12, "PBEsol": 5.59, "RPBE": 5.54}}}], "result": {"in the perfect crystal": {"migration_barrier_eV": {"r²SCAN": 3.91, "PBEsol": 3.53, "RPBE": 3.42}}, "along [0001]": {"migration_barrier_eV": {"r²SCAN": 3.92, "PBEsol": 3.79, "RPBE": 3.57}}, "along [4-510]": {"migration_barrier_eV": {"r²SCAN": 6.12, "PBEsol": 5.59, "RPBE": 5.54}}, "segregation_energy_eV_negative_if_bound": {"r²SCAN": -6.45, "PBEsol": -6.16, "RPBE": -5.92}, "easiest_top_over_the_lowest_state_in_the_perfect_crystal_eV": {"r²SCAN": -2.53, "PBEsol": -2.37, "RPBE": -2.35}, "with_the_segregation_energy_counted": {"about": "That difference plus the segregation energy is the change in the activation energy of the flux that this defect carries, while it's dilute and in equilibrium with the perfect crystal. A strongly bound one soon fills its sites, and then gains less. Another defect may carry more.", "easiest_direction_less_the_perfect_crystal_eV": {"r²SCAN": -6.44, "PBEsol": -5.9, "RPBE": -5.77}, "agreement": "The methods agree on the sign. In r²SCAN, PBEsol and RPBE that flux has a lower activation energy along the boundary. They span 0.67 eV, or 10% of the largest."}, "log10_rates": {"about": "The common logarithm of (kT/h) exp(−E/kT), per second, with that migration barrier as E. The prefactor is assumed, and entropies and correlation are left out, so it may be off by a few powers of ten. It's for a defect that is already there.", "at_100_C": {"easiest direction": {"r²SCAN": -40.1, "PBEsol": -38.3, "RPBE": -35.3, "spread": 4.8}, "perfect crystal": {"r²SCAN": -39.9, "PBEsol": -34.8, "RPBE": -33.3, "spread": 6.6}}, "at_400_C": {"easiest direction": {"r²SCAN": -16.2, "PBEsol": -15.2, "RPBE": -13.6, "spread": 2.6}, "perfect crystal": {"r²SCAN": -16.1, "PBEsol": -13.3, "RPBE": -12.5, "spread": 3.6}}}}, "structures": {"of": "F in place of N, with one N vacancy, at the boundary, relaxed in r²SCAN", "cell_A": [[5.7695, 7.7693, 0.0], [-5.7695, 7.7693, 0.0], [0.0, 0.0, 26.0802]], "boundary_at_z_A": 13.04, "symbols": "Ta Ta Ta Ta Ta Ta Ta Ta Ta Ta Ta Ta Ta Ta Ta Ta N N N N N N N N N N N N Ta Ta Ta Ta Ta Ta Ta Ta Ta Ta Ta Ta Ta Ta Ta Ta Ta Ta Ta Ta Ta Ta Ta Ta Ta Ta Ta Ta Ta Ta Ta Ta Ta Ta Ta Ta Ta Ta Ta Ta Ta Ta Ta Ta Ta Ta Ta Ta Ta Ta Ta Ta Ta Ta Ta Ta Ta Ta Ta Ta Ta Ta Ta Ta Ta Ta Ta Ta Ta Ta Ta Ta Ta Ta Ta Ta Ta Ta Ta Ta Ta Ta Ta Ta Ta Ta Ta Ta N N N N N N N N N N N N N N N N N N N N N N N N N N N N N N N N N N N N N N N N N N N N N N N N N N N N N N N N N N N N N N N N N N N N N N N N N N N N N N N N N N N N N N N N N N F", "lowest_form_A": [[-1.44, 10.6, 0.33], [-1.44, 14.56, 1.42], [-1.44, 12.93, 24.48], [-2.88, 7.93, 25.13], [1.44, 2.83, 0.33], [1.44, 6.79, 1.42], [1.44, 5.16, 24.48], [0.0, 0.16, 25.13], [1.44, 10.6, 0.33], [1.44, 14.56, 1.42], [1.44, 12.93, 24.48], [0.0, 7.93, 25.13], [4.33, 10.6, 0.33], [4.33, 14.56, 1.42], [4.33, 12.93, 24.48], [2.88, 7.93, 25.13], [-1.44, 12.62, 1.13], [-1.44, 9.42, 24.72], [-2.88, 11.55, 25.09], [1.44, 4.85, 1.13], [1.44, 1.65, 24.72], [0.0, 3.78, 25.09], [1.44, 12.62, 1.13], [1.44, 9.42, 24.72], [0.0, 11.55, 25.09], [4.33, 12.62, 1.13], [4.33, 9.42, 24.72], [2.88, 11.55, 25.09], [-2.88, 11.97, 2.55], [-2.88, 9.24, 3.49], [-2.88, 14.26, 4.43], [-2.88, 11.48, 5.44], [-2.88, 8.7, 6.38], [-2.88, 13.7, 7.34], [-2.88, 10.93, 8.36], [-2.88, 8.16, 9.26], [-2.88, 13.15, 10.26], [-1.44, 10.35, 11.47], [-2.88, 15.47, 12.04], [-1.39, 12.69, 13.38], [-1.45, 8.75, 14.46], [-2.88, 11.31, 15.56], [-2.88, 14.05, 16.57], [-2.88, 9.04, 17.46], [-2.88, 11.81, 18.46], [-2.88, 14.6, 19.42], [-2.88, 9.6, 20.37], [-2.88, 12.38, 21.37], [-2.88, 15.16, 22.3], [-2.88, 10.19, 23.31], [0.0, 4.2, 2.55], [0.0, 1.47, 3.49], [0.0, 6.49, 4.43], [0.0, 3.71, 5.44], [0.0, 0.94, 6.38], [0.0, 5.93, 7.35], [0.0, 3.18, 8.36], [0.0, 0.38, 9.26], [0.0, 5.35, 10.29], [1.44, 2.58, 11.47], [-0.0, 7.61, 12.09], [1.39, 4.92, 13.38], [1.45, 0.98, 14.46], [-0.0, 3.55, 15.56], [0.0, 6.29, 16.53], [-0.0, 1.28, 17.45], [-0.0, 4.05, 18.46], [0.0, 6.83, 19.42], [-0.0, 1.83, 20.37], [0.0, 4.61, 21.37], [0.0, 7.39, 22.3], [0.0, 2.42, 23.31], [0.0, 11.97, 2.55], [0.0, 9.24, 3.49], [0.0, 14.26, 4.43], [0.0, 11.48, 5.44], [0.0, 8.71, 6.38], [0.0, 13.7, 7.35], [-0.0, 10.95, 8.36], [0.0, 8.15, 9.26], [-0.0, 13.12, 10.29], [1.44, 10.37, 11.46], [0.0, 15.38, 12.09], [1.42, 12.76, 13.39], [1.42, 8.82, 14.44], [0.0, 11.32, 15.56], [-0.0, 14.06, 16.53], [0.0, 9.04, 17.45], [0.0, 11.82, 18.46], [0.0, 14.6, 19.42], [0.0, 9.6, 20.37], [0.0, 12.38, 21.37], [0.0, 15.16, 22.3], [0.0, 10.19, 23.31], [2.88, 11.97, 2.55], [2.88, 9.24, 3.49], [2.88, 14.26, 4.43], [2.88, 11.48, 5.44], [2.88, 8.7, 6.38], [2.88, 13.7, 7.34], [2.88, 10.93, 8.35], [2.88, 8.16, 9.24], [2.88, 13.14, 10.25], [4.33, 10.37, 11.46], [2.88, 15.39, 12.1], [4.35, 12.76, 13.39], [4.35, 8.82, 14.44], [2.88, 11.35, 15.56], [2.88, 14.07, 16.52], [2.88, 9.05, 17.45], [2.88, 11.82, 18.46], [2.88, 14.6, 19.41], [2.88, 9.6, 20.37], [2.88, 12.38, 21.37], [2.88, 15.16, 22.3], [2.88, 10.19, 23.31], [-1.44, 10.38, 2.4], [-1.44, 15.42, 3.29], [-1.44, 12.6, 4.16], [-1.44, 9.8, 5.11], [-1.44, 14.8, 6.06], [-1.44, 12.03, 7.04], [-1.44, 9.27, 8.0], [-1.44, 14.25, 8.94], [-1.47, 11.59, 9.82], [-1.48, 13.88, 11.71], [-1.46, 10.7, 14.07], [-1.43, 12.9, 15.45], [-1.44, 7.88, 16.32], [-1.44, 10.7, 17.18], [-1.44, 13.5, 18.14], [-1.44, 8.5, 19.08], [-1.44, 11.27, 20.06], [-1.44, 14.04, 21.02], [-1.44, 9.06, 21.96], [-1.44, 11.72, 22.8], [-1.44, 14.82, 23.82], [1.44, 2.61, 2.4], [1.44, 7.65, 3.29], [1.44, 4.83, 4.16], [1.44, 2.03, 5.11], [1.44, 7.04, 6.06], [1.44, 4.26, 7.04], [1.44, 1.5, 8.0], [1.44, 6.48, 8.94], [1.47, 3.82, 9.82], [1.44, 0.72, 10.78], [1.48, 6.11, 11.71], [-0.0, 4.0, 12.06], [1.46, 2.93, 14.07], [1.44, 5.13, 15.45], [1.44, 0.11, 16.32], [1.44, 2.93, 17.18], [1.44, 5.73, 18.14], [1.44, 0.73, 19.08], [1.44, 3.5, 20.06], [1.44, 6.27, 21.02], [1.44, 1.29, 21.96], [1.44, 3.95, 22.8], [1.44, 7.05, 23.82], [1.44, 10.38, 2.4], [1.44, 15.42, 3.29], [1.44, 12.6, 4.16], [1.44, 9.8, 5.11], [1.44, 14.8, 6.06], [1.44, 12.03, 7.04], [1.44, 9.28, 7.99], [1.44, 14.25, 8.93], [1.46, 11.59, 9.81], [1.43, 8.51, 10.76], [1.47, 13.87, 11.68], [0.0, 11.77, 12.06], [1.47, 10.74, 14.06], [1.43, 12.93, 15.45], [1.46, 7.88, 16.3], [1.44, 10.71, 17.17], [1.44, 13.5, 18.14], [1.44, 8.5, 19.08], [1.44, 11.27, 20.05], [1.44, 14.04, 21.02], [1.44, 9.06, 21.96], [1.44, 11.72, 22.8], [1.44, 14.82, 23.82], [4.33, 10.38, 2.4], [4.33, 15.42, 3.29], [4.33, 12.6, 4.16], [4.33, 9.8, 5.11], [4.33, 14.8, 6.06], [4.33, 12.03, 7.04], [4.33, 9.28, 7.99], [4.33, 14.25, 8.93], [4.31, 11.59, 9.81], [4.34, 8.51, 10.76], [4.33, 16.26, 10.78], [4.3, 13.87, 11.68], [4.3, 10.74, 14.06], [4.34, 12.93, 15.45], [4.31, 7.88, 16.3], [4.32, 10.71, 17.17], [4.33, 13.5, 18.14], [4.33, 8.5, 19.08], [4.33, 11.27, 20.06], [4.33, 14.04, 21.02], [4.33, 9.06, 21.96], [4.33, 11.72, 22.8], [4.33, 14.82, 23.82], [2.88, 6.49, 13.88]], "top_of_the_easiest_route_A": [[-1.44, 10.6, 0.33], [-1.44, 14.56, 1.42], [-1.44, 12.93, 24.48], [-2.88, 7.93, 25.13], [1.44, 2.83, 0.33], [1.44, 6.79, 1.42], [1.44, 5.16, 24.48], [0.0, 0.16, 25.13], [1.44, 10.6, 0.33], [1.44, 14.56, 1.42], [1.44, 12.93, 24.48], [0.0, 7.93, 25.13], [4.33, 10.6, 0.33], [4.33, 14.56, 1.42], [4.33, 12.93, 24.48], [2.88, 7.93, 25.13], [-1.44, 12.62, 1.13], [-1.44, 9.42, 24.72], [-2.88, 11.55, 25.09], [1.44, 4.85, 1.13], [1.44, 1.65, 24.72], [0.0, 3.78, 25.09], [1.44, 12.62, 1.13], [1.44, 9.42, 24.72], [0.0, 11.55, 25.09], [4.33, 12.62, 1.13], [4.33, 9.42, 24.72], [2.88, 11.55, 25.09], [-2.89, 11.97, 2.55], [-2.9, 9.24, 3.49], [-2.91, 14.26, 4.43], [-2.91, 11.47, 5.44], [-2.91, 8.7, 6.39], [-2.92, 13.7, 7.35], [-2.92, 10.92, 8.37], [-2.91, 8.13, 9.28], [-2.92, 13.16, 10.27], [-1.48, 10.31, 11.47], [-2.89, 15.5, 12.04], [-1.37, 12.69, 13.38], [-1.42, 8.73, 14.47], [-2.84, 11.31, 15.57], [-2.84, 14.06, 16.57], [-2.85, 9.05, 17.47], [-2.85, 11.82, 18.47], [-2.86, 14.61, 19.42], [-2.86, 9.61, 20.38], [-2.87, 12.38, 21.37], [-2.87, 15.16, 22.3], [-2.88, 10.19, 23.31], [-0.01, 4.2, 2.55], [-0.02, 1.47, 3.49], [-0.02, 6.49, 4.44], [-0.02, 3.71, 5.44], [-0.03, 0.93, 6.38], [-0.04, 5.92, 7.36], [-0.03, 3.18, 8.36], [-0.03, 0.39, 9.25], [-0.02, 5.31, 10.34], [1.43, 2.58, 11.49], [0.05, 7.61, 12.16], [1.5, 4.92, 13.39], [1.49, 0.96, 14.44], [0.05, 3.56, 15.58], [0.05, 6.3, 16.55], [0.03, 1.28, 17.45], [0.03, 4.06, 18.47], [0.03, 6.84, 19.42], [0.02, 1.84, 20.37], [0.02, 4.61, 21.37], [0.01, 7.39, 22.3], [0.01, 2.42, 23.31], [-0.01, 11.97, 2.55], [-0.02, 9.24, 3.49], [-0.02, 14.26, 4.43], [-0.03, 11.47, 5.44], [-0.03, 8.69, 6.39], [-0.04, 13.7, 7.34], [-0.05, 10.92, 8.35], [-0.04, 8.11, 9.29], [-0.08, 13.12, 10.28], [1.38, 10.36, 11.47], [-0.04, 15.43, 12.08], [1.46, 12.78, 13.33], [1.45, 8.85, 14.44], [0.05, 11.33, 15.54], [0.03, 14.07, 16.52], [0.04, 9.06, 17.45], [0.03, 11.83, 18.46], [0.02, 14.61, 19.41], [0.02, 9.61, 20.37], [0.02, 12.38, 21.37], [0.01, 15.16, 22.3], [0.01, 10.19, 23.31], [2.88, 11.97, 2.55], [2.87, 9.24, 3.48], [2.86, 14.26, 4.43], [2.86, 11.48, 5.43], [2.86, 8.7, 6.38], [2.85, 13.7, 7.32], [2.85, 10.91, 8.32], [2.85, 8.16, 9.24], [2.74, 13.09, 10.17], [4.3, 10.47, 11.52], [2.84, 15.26, 12.11], [4.58, 12.97, 13.51], [4.38, 8.87, 14.44], [2.93, 11.38, 15.54], [2.91, 14.09, 16.54], [2.92, 9.06, 17.44], [2.92, 11.83, 18.46], [2.91, 14.61, 19.42], [2.91, 9.61, 20.37], [2.9, 12.38, 21.37], [2.9, 15.16, 22.3], [2.89, 10.19, 23.31], [-1.45, 10.38, 2.4], [-1.46, 15.42, 3.29], [-1.46, 12.59, 4.16], [-1.47, 9.8, 5.12], [-1.47, 14.8, 6.05], [-1.48, 12.02, 7.04], [-1.47, 9.25, 8.02], [-1.48, 14.25, 8.93], [-1.51, 11.56, 9.82], [-1.5, 13.91, 11.7], [-1.43, 10.68, 14.08], [-1.39, 12.9, 15.45], [-1.4, 7.89, 16.34], [-1.4, 10.71, 17.18], [-1.41, 13.5, 18.14], [-1.41, 8.51, 19.09], [-1.42, 11.28, 20.06], [-1.42, 14.04, 21.02], [-1.43, 9.06, 21.97], [-1.43, 11.73, 22.8], [-1.44, 14.82, 23.82], [1.43, 2.61, 2.4], [1.42, 7.65, 3.29], [1.42, 4.82, 4.16], [1.42, 2.03, 5.11], [1.41, 7.03, 6.06], [1.41, 4.25, 7.04], [1.41, 1.5, 8.0], [1.4, 6.47, 8.95], [1.43, 3.82, 9.83], [1.41, 0.73, 10.78], [1.51, 6.13, 11.72], [0.03, 4.05, 12.09], [1.51, 2.92, 14.07], [1.5, 5.13, 15.46], [1.47, 0.12, 16.32], [1.48, 2.94, 17.18], [1.48, 5.74, 18.15], [1.47, 0.74, 19.08], [1.46, 3.51, 20.06], [1.46, 6.28, 21.02], [1.46, 1.3, 21.97], [1.45, 3.96, 22.8], [1.45, 7.05, 23.82], [1.43, 10.38, 2.4], [1.43, 15.42, 3.29], [1.42, 12.59, 4.15], [1.42, 9.8, 5.11], [1.41, 14.8, 6.05], [1.4, 12.02, 7.02], [1.4, 9.26, 7.99], [1.38, 14.26, 8.9], [1.38, 11.57, 9.78], [1.42, 8.51, 10.75], [1.29, 13.93, 11.64], [-0.03, 11.76, 12.05], [1.53, 10.77, 14.02], [1.47, 12.95, 15.42], [1.5, 7.89, 16.29], [1.48, 10.72, 17.16], [1.47, 13.51, 18.14], [1.47, 8.51, 19.08], [1.47, 11.28, 20.05], [1.46, 14.04, 21.02], [1.46, 9.06, 21.96], [1.45, 11.73, 22.8], [1.45, 14.82, 23.82], [4.32, 10.38, 2.4], [4.31, 15.42, 3.29], [4.31, 12.59, 4.16], [4.31, 9.8, 5.11], [4.3, 14.8, 6.06], [4.3, 12.03, 7.03], [4.3, 9.27, 7.98], [4.28, 14.21, 8.98], [4.28, 11.57, 9.8], [4.31, 8.6, 10.76], [4.31, 16.15, 10.87], [3.41, 12.97, 12.01], [4.36, 10.8, 14.08], [4.38, 12.95, 15.52], [4.35, 7.89, 16.29], [4.36, 10.72, 17.17], [4.36, 13.51, 18.16], [4.35, 8.51, 19.08], [4.35, 11.28, 20.06], [4.34, 14.04, 21.02], [4.34, 9.06, 21.96], [4.34, 11.72, 22.8], [4.33, 14.82, 23.82], [2.93, 6.51, 13.89]]}, "run_times": ["search for forms and paths on the learned potential PET-MAD (207 atoms): 10,852 s on 16 vCPUs (AMD EPYC).", "r²SCAN relaxations of forms, paths and saddles in the DFT code, 33 runs (207 atoms): 58 to 290 s each on one H100.", "force constants on the learned potential PET-MAD, from which DFT's optimiser starts, 31 runs (207 atoms): 82 to 441 s each on 8 vCPUs (AMD EPYC, Intel Xeon).", "search for forms and paths on the learned potential PET-MAD, 16 runs (127 to 207 atoms): 2 to 3,188 s each on 8 vCPUs (AMD EPYC, Intel Xeon).", "r²SCAN single point, with a search for lower electronic states, in the DFT code, 23 runs (127 to 432 atoms): 45 to 371 s each on one H100.", "PBEsol stresses of the perfect crystal, for its lattice, in the DFT code (2 atoms): 7 s on 16 vCPUs (AMD EPYC).", "PBEsol single point, with a search for lower electronic states, in the DFT code, 7 runs (127 to 207 atoms): 28 to 62 s each on one H100.", "RPBE stresses of the perfect crystal, for its lattice, in the DFT code (2 atoms): 10 s on 16 vCPUs (AMD EPYC).", "RPBE single point, with a search for lower electronic states, in the DFT code, 7 runs (127 to 207 atoms): 30 to 51 s each on one H100.", "PBEsol single point, with a search for lower electronic states, in the DFT code, 2 runs (128 to 208 atoms): 1,396 to 1,589 s each on 16 vCPUs (AMD EPYC, Intel Xeon).", "RPBE single point, with a search for lower electronic states, in the DFT code, 2 runs (128 to 208 atoms): 1,427 to 1,585 s each on 16 vCPUs (Intel Xeon).", "r²SCAN relaxations of forms, paths and saddles in the DFT code, 14 runs (127 atoms): 437 to 3,682 s each on 8 vCPUs (AMD EPYC 9755).", "r²SCAN relaxation (127 atoms): 514 s on 8 vCPUs (AMD EPYC 9755).", "r²SCAN relaxation (431 atoms): 48 s on one H100."]}